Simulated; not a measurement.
{"formula": "Zr3Rh2CuAl3", "space_group": "P-62m", "property": "plasma frequency and Fermi velocity", "method": {"name": "r²SCAN", "program": "The DFT code and BoltzTraP2 26.3.1", "known_error": "In our tests on 28 metals, its plasma frequencies missed the measured ones by 13% in the median and were mostly too high, most of all in the magnets Fe and FeSn, at 1.7 and 2.6 times the measured."}, "notes": ["BoltzTraP2 interpolated the bands from 120 irreducible k-points. The sums over the Fermi surface are at 300 K, without spin–orbit coupling. The plasma frequency is Drude's, unscreened. All electrons are taken to have one mean free path λ, which isn't calculated. Correlations that make electrons heavier are left out."], "structure": {"cell": {"a": 7.163, "c": 3.434}, "sites": [["Zr", "3f", 0.4057, 0, 0], ["Rh", "2d", "1/3", "2/3", 0.5], ["Cu", "1a", 0, 0, 0], ["Al", "3g", 0.7478, 0, 0.5]], "relaxed_in": "r²SCAN", "starting_structure": "a calculated one from the Open Quantum Materials Database"}, "values": {"plasma_frequency_eV": 3.36, "rms_fermi_velocity_1e5_m_per_s": 4.86, "resistivity_times_mean_free_path_1e-16_ohm_m2": 24.5, "lowest_plasma_frequency_eV": 1.76, "highest_plasma_frequency_eV": 5.26, "resistivity_times_mean_free_path_along_best_axis_1e-16_ohm_m2": 11.1, "resistivity_times_mean_free_path_along_worst_axis_1e-16_ohm_m2": 62.2}, "ground_state": {"method": "r²SCAN", "program": "dft", "energy_above_hull_meV_per_atom": 7, "magnetic_order": "none"}, "notes_on_the_results": {"notes": ["The plasma frequency is 1.76 eV in the ab plane and 5.26 along c, with a root mean square of 3.36. On their own k-mesh, these sums have 0.31 states per eV and atom at the Fermi level.", "The resistivity times λ is 62.2 × 10⁻¹⁶ Ω m² in the ab plane and 11.1 along c, with a harmonic mean of 24.5."]}, "run_times": {"this_property": ["r²SCAN single point with band energies, 2 runs (9 atoms, 432 k-points): 19 s (bands at 64 k-points) and 25 s (bands at 120 k-points) on 4 vCPUs (AMD EPYC).", "r²SCAN single point with band energies (9 atoms, 432 k-points, bands at 320 k-points): 14 s on 16 vCPUs (AMD EPYC).", "BoltzTraP2, band interpolation and Boltzmann transport, 2 runs (9 atoms, 5 bands): 5 s (64 irreducible k-points) and 5 s (120 irreducible k-points) on 4 vCPUs (AMD EPYC).", "Together these used 7.3 vCPU-minutes."]}}